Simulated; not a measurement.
{"formula": "Y3Fe8Ni", "space_group": "R-3m", "property": "electric field gradients and quadrupole couplings", "method": {"name": "r²SCAN", "program": "our DFT code", "known_error": "In our tests on 74 crystals, none a known magnet or with a U, 83 quadrupole couplings lay typically 10% from the measured ones, but small ones can be far off, and in four salts with nearly degenerate d orbitals Fe's Mössbauer splittings were mostly 1.6 to 3 times too large."}, "notes": ["The gradients are for atoms at rest. Vzz is the tensor's principal value of largest size. A coupling is the size of eQVzz/h, for the isotope's tabulated quadrupole moment Q (Stone, IAEA, INDC(NDS)-0833, 2021). A site's number counts its element's sites in the structure's order.", "The gradient at Ni is less sure than the known error says. In our repeats of gradients over 0.3 × 10²¹ V/m² that passed our other checks, our DFT code's and VASP's sizes differed by over a quarter at 17 of 48 sites of Ni and 12 of 44 of Ir, against 4% of all others.", "The gradients are those of the magnetic state, whose order, uneven filling of the orbitals or slight distortion can give a site a gradient or an asymmetry that the structure's symmetry forbids. Where it makes a site's atoms differ, the largest is given. An NQR line leaves out the hyperfine field of that order, which would split it.", "The remaining notes are on the crystal's structure and ground state.", "r²SCAN puts the magnetic metals Cr, Fe and Co too low in energy beside many of their compounds, so one that has been made can seem unstable, most of all where that element is among its competing phases.", "r²SCAN can give a metal moments that are too large, or that the real one lacks, and can choose the wrong order."], "caution": "Some of these results are doubtful; see the notes after them.", "structure": {"cell": {"a": 5.136, "c": 24.579}, "sites": [["Y", "3a", 0, 0, 0], ["Y", "6c", 0, 0, 0.1419], ["Fe", "6c", 0, 0, 0.3328], ["Fe", "18h", 0.1665, 0.8335, 0.2523], ["Ni", "3b", 0, 0, 0.5]], "relaxed_in": "r²SCAN", "starting_structure": "a calculated one from the Open Quantum Materials Database"}, "values": {"sites": {"Y1": {"Vzz_1e21_V_per_m2": 5.99, "asymmetry": 0.0}, "Y2": {"Vzz_1e21_V_per_m2": -2.65, "asymmetry": 0.0}, "Fe1": {"Vzz_1e21_V_per_m2": -7.79, "asymmetry": 0.0}, "Fe2": {"Vzz_1e21_V_per_m2": -4.7, "asymmetry": 0.45}, "Ni": {"Vzz_1e21_V_per_m2": -2.38, "asymmetry": 0.0, "Vzz_axis": "along c", "isotope": "61Ni", "quadrupole_coupling_size_MHz": 9.34, "highest_NQR_line_MHz": 4.67}}}, "ground_state": {"method": "r²SCAN", "program": "our DFT code", "energy_above_hull_meV_per_atom": 28, "magnetic_order": "ferromagnetic"}, "notes_on_the_results": {"notes": ["By Löwdin's projections, Ni's d orbitals hold 8.78 electrons, and dxy + dx²−y² − (dxz + dyz)/2 − dz² is +0.07, with z along the axis of Vzz. These counts move charge from anions to cations, so they compare only between sites with like neighbours, and to about 0.03 electron. A positive imbalance makes Vzz more positive, but uneven p orbitals, which aren't counted, often outweigh it.", "At Y1, Y2, Fe1 and Fe2, a coarser mesh of k-points may change the gradient by up to a quarter, or by 0.04 × 10²¹ V/m² where it is small."]}, "run_times": {"this_property": ["Our DFT code, r²SCAN single point with electric field gradients, 2 runs (12 atoms, spin-polarised): 25 s (500 k-points) and 55 s (1,323 k-points) on 16 vCPUs (AMD EPYC).", "Our DFT code, r²SCAN single point (12 atoms, 500 k-points, spin-polarised): 30 s on 16 vCPUs (AMD EPYC).", "Together these used 29 vCPU-minutes."]}}